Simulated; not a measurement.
{"formula": "KCdZnCl5", "space_group": "C2/c", "property": "spin–orbit splittings at the band edges", "method": {"name": "r²SCAN with spin–orbit coupling", "program": "dft", "known_error": "In our tests on 11 semiconductors with no atom heavier than tellurium, r²SCAN's split-off energies were typically 5% under the measured ones (in Carrier and Wei, arXiv:cond-mat/0403409), while its gaps are usually too narrow, and its spin splittings have had only one test against measurement (Sakano et al., arXiv:1205.3005)."}, "notes": ["The bands, and so the gap, were made self-consistent with spin–orbit coupling, with no atom moved.", "The crystal has an inversion, which with time reversal keeps every level twofold, so no band's spins are split.", "Coordinates of k are in the reciprocal axes of the conventional cell.", "The remaining notes are on the crystal's structure and ground state.", "The gap of a halide in r²SCAN+rVV10 is typically 25 to 35% too narrow, by our tests."], "values": {"r²SCAN_gap_without_the_coupling_eV": 4.15, "r²SCAN_gap_with_the_coupling_eV": 4.15, "valence_top_at": "zone-boundary point k = (0.5, 0.5, 0)", "conduction_bottom_at": "Γ", "valence_spin_splitting_meV": 0, "valence_spin_splitting_coefficient_α_eV_Å": 0, "conduction_spin_splitting_meV": 0, "conduction_spin_splitting_coefficient_α_eV_Å": 0}, "structure": {"cell": {"a": 8.601, "b": 11.586, "c": 9.144, "beta": 112.27}, "sites": [["K", "4e", 0, 0.3518, 0.25], ["Cd", "4a", 0, 0, 0], ["Zn", "4e", 0, 0.6852, 0.25], ["Cl", "4e", 0, 0.0875, 0.25], ["Cl", "8f", 0.1237, 0.2068, 0.6192], ["Cl", "8f", 0.1805, 0.4286, 0.9443]], "relaxed_in": "r²SCAN+rVV10", "starting_structure": "a calculated one from the Alexandria database"}, "ground_state": {"method": "r²SCAN+rVV10", "program": "dft", "energy_above_hull_meV_per_atom": 13, "magnetic_order": "none"}, "notes_on_the_results": {"notes": ["Without the coupling, neither edge is a threefold level that lies clear of the other bands, so no split-off energy is given."]}, "run_times": {"this_property": ["r²SCAN single point (16 atoms, 24 k-points): 21 s on 4 vCPUs (Intel Xeon).", "r²SCAN single point (16 atoms, 100 k-points): 6 s on 16 vCPUs (AMD EPYC).", "r²SCAN single point with band energies, 2 runs (16 atoms, 24 k-points): 6 s (bands at 36 k-points) and 8 s (bands at 73 k-points) on 16 vCPUs (AMD EPYC).", "r²SCAN+SOC single point with band energies (16 atoms, 24 k-points, with a search for the band edges over many further k-points): 15 s on 16 vCPUs (AMD EPYC).", "Together these used 11 vCPU-minutes."]}}